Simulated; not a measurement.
{"material": "ZrO2 with Gd on 6.25% of the cation sites and Ta on 6.25% of the cation sites, stress-free", "wanted": "its permittivity, stiffness and piezoelectric constants", "series": ["Fluorite oxides with 2 Gd on cation sites and 2 Ta on cation sites, in a cell of 32 formula units, stress-free: the host changes", "ZrO2 with 2 X on cation sites and 2 Ta on cation sites, in a cell of 32 formula units, stress-free: the element X changes", "ZrO2 with n Gd on cation sites and n Ta on cation sites, in a cell of 32 formula units, stress-free: the number n changes"], "method": "Plane-wave PAW DFT in our DFT code, at 0 K, in a neutral periodic cell of 32 formula units, Zr28Gd2Ta2O64, with a smooth cutoff centred at 570 eV (510 in HSE06). Structures were searched with the learned potential PET-MAD, and relaxed on the forces of r²SCAN+rVV10. The cations are in one fixed quasi-random arrangement. The search for the tetragonal phase leans against forms in which Hf and Zr lose their eighth bond, so such a form can lie lower. The cell's edges are relaxed and its angles held, but for the monoclinic one. The 4f shell of Gd is held in the core. Values in r²SCAN, PBEsol, LDA and HSE06 are each relaxed again in that functional, on its own lattice. Gaps are between the last filled and the first empty level on four k-points that include Γ, after a search for lower electronic states. Optical permittivities and Born charges are by perturbation theory, on k-points that our DFT code refines. The ions' harmonic response, the stiffness and the Berry phases are by finite differences on the k-point (¼, ¼, ¼), and in HSE06 on those four points.", "definitions": "Permittivities are relative and at fixed strain, stiffnesses are at fixed field, and piezoelectric constants are the proper ones. All are those of one domain, with no part from moving walls, hopping defects or a change of phase. Axes 1, 2 and 3 are x, y and z, which lie along or near each cell's a, b and c. In the polar phase a is the long axis, and c points along the polarisation as counted from the fluorite structure. The tetragonal phase has a cell like the fluorite's, and its fourfold axis is that of its largest shift, which is usually a. d33f is along c, with the plane across it clamped. A mean is a third of the trace. The effective polar frequency is that at which one vibration with all the Born charges' strength would give the ions' part of the permittivity. The shifts are means along axis 3, for a field or a strain along it, and linearity is tested only there. Coordinations are Hoppe's effective ones.", "known_errors": ["Mean errors of r²SCAN+rVV10 against measurements at room temperature, with marks that were set beforehand: monoclinic and polar fluorites' static permittivity, 17% on 4 values (mark 25%); bulk yttria-stabilised zirconia's static permittivity, 21% on 4 values (mark 20%) and 44% on 1 change with doping, which misses; doped tetragonal and cubic films' static permittivity, 41% on 6 values (mark 25%), which misses; yttria-stabilised zirconia's optical permittivity, 9% on 1 value (mark 10%).", "For HfO2 and its alloys alone, the sizes were off by these amounts: static permittivity −31 to +145% (8 values).", "For ZrO2 and its alloys alone, the sizes were off by these amounts: static permittivity −11 to +27% (6 values); optical permittivity +9% (1 value).", "Laboratories differ by up to about half on these permittivities. Stiffnesses, piezoelectric constants, strained films and uncompensated vacancies weren't checked against measurements.", "Against denser k-meshes, in one or two doped cells, the semilocal permittivities, stiffnesses and e33 moved by 0.2% at most, and the shears' e by under 2%, but the one k-point splits tetragonal HfO2's two equal principal values by up to 6%.", "In 16 polar cells VASP, along our DFT code's patterns of shifts, differed on average by 2.9% in the ions' part of ε33, 3.7% in e33 and 0.6% in C33.", "In 3 doped hafnias, the standard deviation between two or three quasi-random arrangements was 0 to 2% in the monoclinic phase's mean static permittivity, 1 to 5% in the polar one's, 18 to 39% in the tetragonal one's and 7 to 43% in e33.", "In 5 doped zirconias, the standard deviation between two or three quasi-random arrangements was 0 to 1% in the monoclinic phase's mean static permittivity, 1 to 10% in the polar one's, 2 to 7% in the tetragonal one's and 3 to 32% in e33."], "phases": {"polar orthorhombic (Pca2₁)": {"mean_static_permittivity": {"r²SCAN+rVV10": 25.7, "r²SCAN": 26.6, "PBEsol": 27.0, "LDA": 25.1, "HSE06": 25.6}, "static_permittivity_11_22_33": {"r²SCAN+rVV10": [21.9, 27.8, 27.3], "r²SCAN": [22.3, 29.1, 28.4], "PBEsol": [23.1, 29.9, 28.0], "LDA": [21.7, 27.6, 26.0], "HSE06": [21.5, 28.0, 27.4]}, "mean_optical_permittivity": {"r²SCAN+rVV10": 5.06, "r²SCAN": 5.03, "PBEsol": 5.52, "LDA": 5.5, "HSE06": 4.68}, "e33_C_per_m2": {"r²SCAN+rVV10": -1.76, "r²SCAN": -1.59, "PBEsol": -1.62, "LDA": -1.84, "HSE06": -1.49}, "e31_C_per_m2": {"r²SCAN+rVV10": -1.79, "r²SCAN": -2.11, "PBEsol": -1.66, "LDA": -1.27, "HSE06": -2.18}, "e32_C_per_m2": {"r²SCAN+rVV10": -1.91, "r²SCAN": -1.92, "PBEsol": -1.77, "LDA": -1.69, "HSE06": -1.81}, "e15_C_per_m2": {"r²SCAN+rVV10": -0.25, "r²SCAN": -0.31, "PBEsol": -0.25, "LDA": -0.17, "HSE06": -0.33}, "e24_C_per_m2": {"r²SCAN+rVV10": 0.77, "r²SCAN": 0.78, "PBEsol": 0.82, "LDA": 0.82, "HSE06": 0.68}, "d33_pm_per_V": {"r²SCAN+rVV10": -3.0, "r²SCAN": -2.2, "PBEsol": -2.8, "LDA": -3.9, "HSE06": -1.8}, "d31_pm_per_V": {"r²SCAN+rVV10": -2.9, "r²SCAN": -4.5, "PBEsol": -2.7, "LDA": -0.8, "HSE06": -5.1}, "d32_pm_per_V": {"r²SCAN+rVV10": -3.0, "r²SCAN": -2.8, "PBEsol": -2.8, "LDA": -2.7, "HSE06": -2.3}, "d15_pm_per_V": {"r²SCAN+rVV10": -2.9, "r²SCAN": -3.9, "PBEsol": -3.1, "LDA": -1.8, "HSE06": -4.2}, "d24_pm_per_V": {"r²SCAN+rVV10": 9.1, "r²SCAN": 9.4, "PBEsol": 10.3, "LDA": 9.7, "HSE06": 7.9}, "d33f_pm_per_V": {"r²SCAN+rVV10": -4.91, "r²SCAN": -4.35, "PBEsol": -4.64, "LDA": -5.14, "HSE06": -3.9}, "C11_C22_C33_GPa": {"r²SCAN+rVV10": [361, 380, 362], "r²SCAN": [335, 378, 368], "PBEsol": [352, 368, 353], "LDA": [391, 387, 362], "HSE06": [331, 393, 384]}, "C23_C13_C12_GPa": {"r²SCAN+rVV10": [124, 108, 142], "r²SCAN": [124, 99, 130], "PBEsol": [124, 110, 142], "LDA": [132, 128, 163], "HSE06": [128, 97, 128]}, "C44_C55_C66_GPa": {"r²SCAN+rVV10": [85, 86, 122], "r²SCAN": [83, 79, 116], "PBEsol": [79, 81, 117], "LDA": [84, 90, 127], "HSE06": [86, 78, 117]}, "Hill_bulk_and_shear_moduli_GPa": {"r²SCAN+rVV10": [205, 105], "r²SCAN": [198, 102], "PBEsol": [203, 100], "LDA": [220, 106], "HSE06": [200, 104]}, "gap_eV": {"r²SCAN+rVV10": 4.15, "r²SCAN": 4.16, "PBEsol": 3.64, "LDA": 3.65, "HSE06": 5.32}, "lattice_constants_A": {"r²SCAN+rVV10": [5.279, 5.075, 5.096], "r²SCAN": [5.295, 5.087, 5.111], "PBEsol": [5.265, 5.065, 5.084], "LDA": [5.22, 5.03, 5.044], "HSE06": [5.279, 5.073, 5.098]}, "what_explains_them_in_r²SCAN+rVV10": {"volume_per_cation_site_A3": 34.13, "density_g_per_cm3": 6.468, "by_element": {"Gd": {"coordination": 6.8, "bond_A": 2.292, "bader_charge_e": 2.21, "mean_born_charge_e": 4.08, "shift_against_O_pm_per_MV_per_cm": 1.02, "shift_against_O_pm_per_percent_of_strain": -1.97}, "Zr": {"coordination": 6.7, "bond_A": 2.147, "bader_charge_e": 2.69, "mean_born_charge_e": 5.38, "shift_against_O_pm_per_MV_per_cm": 0.92, "shift_against_O_pm_per_percent_of_strain": -1.24}, "Ta": {"coordination": 6.5, "bond_A": 2.044, "bader_charge_e": 3.03, "mean_born_charge_e": 6.29, "shift_against_O_pm_per_MV_per_cm": 0.8, "shift_against_O_pm_per_percent_of_strain": -1.14}, "O": {"coordination": 3.3, "bond_A": 2.142, "bader_charge_e": -1.34, "mean_born_charge_e": -2.68}}, "largest_shear_stress_that_the_held_shape_leaves_GPa": 0.5, "anions'_mean_polar_shift_A": 0.287, "effective_polar_frequency_per_cm": 299, "ions'_part_of_the_permittivity_33": {"linear": 22.4, "between fields of ±1 MV/cm": 22.4}, "with_the_ions_clamped": {"e33_C_per_m2": 0.66, "C33_GPa": 421}, "ions'_part_of_e33_C_per_m2": {"linear": -2.42, "between strains of ±0.5%": -2.42}}}, "tetragonal (P4₂/nmc)": {"mean_static_permittivity": {"r²SCAN+rVV10": 46.4, "r²SCAN": 58.1, "PBEsol": 50.6, "LDA": 46.9, "HSE06": 63.6}, "static_permittivity's_principal_values": {"r²SCAN+rVV10": [20.7, 54.1, 64.4], "r²SCAN": [20.5, 70.7, 83.0], "PBEsol": [22.6, 56.5, 72.8], "LDA": [26.3, 47.2, 67.2], "HSE06": [20.5, 65.5, 104.9]}, "mean_optical_permittivity": {"r²SCAN+rVV10": 5.08, "r²SCAN": 5.04, "PBEsol": 5.55, "LDA": 5.57, "HSE06": 4.7}, "Hill_bulk_and_shear_moduli_GPa": {"r²SCAN+rVV10": [185, 66]}, "gap_eV": {"r²SCAN+rVV10": 4.36, "r²SCAN": 4.4, "PBEsol": 3.85, "LDA": 3.8, "HSE06": 5.63}, "lattice_constants_A": {"r²SCAN+rVV10": [5.212, 5.107, 5.095], "r²SCAN": [5.245, 5.115, 5.107], "PBEsol": [5.187, 5.096, 5.081], "LDA": [5.109, 5.067, 5.041], "HSE06": [5.234, 5.098, 5.093]}, "share_of_Hf_and_Zr_with_eight_bonds_of_those_that_vacancies_allow": {"r²SCAN+rVV10": 1.0, "r²SCAN": 0.96, "PBEsol": 1.0, "LDA": 1.0, "HSE06": 0.96}, "what_explains_them_in_r²SCAN+rVV10": {"volume_per_cation_site_A3": 33.9, "density_g_per_cm3": 6.512, "by_element": {"Gd": {"coordination": 7.8, "bond_A": 2.337, "bader_charge_e": 2.22, "mean_born_charge_e": 4.09, "shift_against_O_pm_per_MV_per_cm": 1.98}, "Zr": {"coordination": 6.6, "bond_A": 2.153, "bader_charge_e": 2.7, "mean_born_charge_e": 5.45, "shift_against_O_pm_per_MV_per_cm": 2.43}, "Ta": {"coordination": 4.8, "bond_A": 1.956, "bader_charge_e": 3.0, "mean_born_charge_e": 6.16, "shift_against_O_pm_per_MV_per_cm": 3.47}, "O": {"coordination": 3.2, "bond_A": 2.146, "bader_charge_e": -1.34, "mean_born_charge_e": -2.71}}, "anions'_mean_tetragonal_shift_along_a_b_c_A": [0.25, 0.09, 0.03], "effective_polar_frequency_per_cm": 212, "ions'_part_of_the_permittivity_33": {"linear": 58.4, "between fields of ±1 MV/cm": 60.9}}}, "monoclinic (P2₁/c)": {"mean_static_permittivity": {"r²SCAN+rVV10": 20.4, "r²SCAN": 20.7, "PBEsol": 21.2, "LDA": 20.0, "HSE06": 19.9}, "static_permittivity's_principal_values": {"r²SCAN+rVV10": [16.4, 21.6, 23.2], "r²SCAN": [16.8, 21.9, 23.6], "PBEsol": [17.1, 22.2, 24.2], "LDA": [16.1, 20.9, 22.8], "HSE06": [16.5, 20.7, 22.5]}, "mean_optical_permittivity": {"r²SCAN+rVV10": 4.9, "r²SCAN": 4.86, "PBEsol": 5.31, "LDA": 5.31, "HSE06": 4.52}, "Hill_bulk_and_shear_moduli_GPa": {"r²SCAN+rVV10": [159, 90]}, "gap_eV": {"r²SCAN+rVV10": 4.03, "r²SCAN": 4.01, "PBEsol": 3.48, "LDA": 3.5, "HSE06": 5.15}, "lattice_constants_A": {"r²SCAN+rVV10": [5.291, 5.136, 5.246], "r²SCAN": [5.34, 5.164, 5.237], "PBEsol": [5.303, 5.139, 5.223], "LDA": [5.243, 5.095, 5.195], "HSE06": [5.338, 5.163, 5.208]}, "what_explains_them_in_r²SCAN+rVV10": {"angles_deg": [90.0, 90.0, 99.0], "volume_per_cation_site_A3": 35.21, "density_g_per_cm3": 6.271, "by_element": {"Gd": {"coordination": 6.8, "bond_A": 2.282, "bader_charge_e": 2.2, "mean_born_charge_e": 4.03, "shift_against_O_pm_per_MV_per_cm": 0.5}, "Zr": {"coordination": 6.7, "bond_A": 2.143, "bader_charge_e": 2.68, "mean_born_charge_e": 5.31, "shift_against_O_pm_per_MV_per_cm": 0.59}, "Ta": {"coordination": 6.6, "bond_A": 2.046, "bader_charge_e": 3.03, "mean_born_charge_e": 6.33, "shift_against_O_pm_per_MV_per_cm": 0.64}, "O": {"coordination": 3.4, "bond_A": 2.141, "bader_charge_e": -1.34, "mean_born_charge_e": -2.65}}, "largest_shear_stress_that_the_held_shape_leaves_GPa": 0.7, "effective_polar_frequency_per_cm": 340, "ions'_part_of_the_permittivity_33": {"linear": 16.5, "between fields of ±1 MV/cm": 16.5}}}}, "changes": {"from": "ZrO2, stress-free", "the polar phase's mean static permittivity": {"r²SCAN+rVV10": 0.7, "r²SCAN": 0.8, "PBEsol": 0.6, "LDA": 0.6, "HSE06": 0.8, "methods_agree_on_the_sign": "yes"}, "the polar phase's e33, in C/m²": {"r²SCAN+rVV10": -0.1, "r²SCAN": -0.11, "PBEsol": -0.06, "LDA": -0.06, "HSE06": -0.08, "methods_agree_on_the_sign": "yes"}, "the polar phase's d33 with its plane clamped, in pm/V": {"r²SCAN+rVV10": -0.48, "r²SCAN": -0.45, "PBEsol": -0.35, "LDA": -0.38, "HSE06": -0.34, "methods_agree_on_the_sign": "yes"}, "the tetragonal phase's mean static permittivity": {"r²SCAN+rVV10": -2.3, "r²SCAN": 1.3, "PBEsol": -0.9, "LDA": 6.7, "HSE06": 11.3, "methods_agree_on_the_sign": "no"}, "the monoclinic phase's mean static permittivity": {"r²SCAN+rVV10": 0.6, "r²SCAN": 0.6, "PBEsol": 0.6, "LDA": 0.5, "HSE06": 0.7, "methods_agree_on_the_sign": "yes"}}, "r²SCAN+rVV10_structure_of_the_polar_phase": {"cell_A": [[10.558, 0.0, 0.0], [0.0, 10.15, 0.0], [0.0, 0.0, 10.192]], "fractional_positions": {"Gd": "0.9887 0.9931 0.9989; 0.4884 0.4962 0.5000", "Zr": "0.9837 0.9917 0.4995; 0.0146 0.7568 0.7479; 0.0137 0.7582 0.2507; 0.9855 0.4913 0.9999; 0.9845 0.4918 0.5006; 0.0163 0.2580 0.7470; 0.0175 0.2598 0.2511; 0.7647 0.9912 0.7514; 0.7650 0.9903 0.2503; 0.7361 0.7591 0.0026; 0.7337 0.7616 0.5032; 0.7654 0.4918 0.2483; 0.7323 0.2574 0.0018; 0.7358 0.2561 0.4977; 0.4838 0.9909 0.9993; 0.4852 0.9929 0.5023; 0.5136 0.7590 0.7493; 0.5155 0.7607 0.2491; 0.4848 0.4924 0.0000; 0.5138 0.2582 0.7506; 0.2643 0.9892 0.7500; 0.2633 0.9912 0.2479; 0.2345 0.7550 0.9976; 0.2329 0.7594 0.4984; 0.2649 0.4891 0.7507; 0.2660 0.4922 0.2502; 0.2337 0.2585 0.0017; 0.2359 0.2585 0.5004", "Ta": "0.7669 0.4899 0.7513; 0.5152 0.2582 0.2504", "O": "0.8622 0.8476 0.8687; 0.8822 0.8571 0.6235; 0.8658 0.8573 0.3758; 0.8748 0.8476 0.1295; 0.9294 0.5822 0.8124; 0.8107 0.5875 0.5803; 0.9301 0.5911 0.3223; 0.8148 0.5870 0.0682; 0.8579 0.3599 0.8709; 0.8843 0.3586 0.6259; 0.8644 0.3582 0.3752; 0.8847 0.3570 0.1235; 0.9265 0.0948 0.8060; 0.8134 0.0898 0.5649; 0.9306 0.0928 0.3198; 0.8067 0.0942 0.0751; 0.6160 0.8867 0.8754; 0.6328 0.9046 0.6252; 0.6161 0.8947 0.3752; 0.6318 0.8957 0.1241; 0.6863 0.6455 0.8161; 0.5688 0.6785 0.5742; 0.6793 0.6541 0.3268; 0.5685 0.6594 0.0690; 0.6182 0.3979 0.8716; 0.6466 0.3915 0.6316; 0.6155 0.3815 0.3643; 0.6309 0.3908 0.1249; 0.6763 0.1549 0.8281; 0.5642 0.1652 0.5682; 0.6759 0.1592 0.3152; 0.5582 0.1636 0.0786; 0.3662 0.8557 0.8748; 0.3837 0.8584 0.6255; 0.3657 0.8621 0.3742; 0.3863 0.8555 0.1230; 0.4337 0.5906 0.8190; 0.3072 0.5963 0.5766; 0.4276 0.5955 0.3063; 0.3151 0.5851 0.0642; 0.3676 0.3563 0.8776; 0.3774 0.3489 0.6292; 0.3682 0.3470 0.3665; 0.3893 0.3515 0.1278; 0.4320 0.0899 0.8192; 0.3158 0.0882 0.5665; 0.4370 0.0993 0.3139; 0.3140 0.0866 0.0668; 0.1227 0.8845 0.8666; 0.1321 0.8936 0.6220; 0.1132 0.8951 0.3730; 0.1407 0.8844 0.1284; 0.1767 0.6511 0.8223; 0.0601 0.6625 0.5666; 0.1805 0.6585 0.3209; 0.0620 0.6603 0.0677; 0.1138 0.3894 0.8754; 0.1324 0.3953 0.6244; 0.1173 0.3945 0.3762; 0.1357 0.4012 0.1247; 0.1798 0.1551 0.8238; 0.0668 0.1611 0.5683; 0.1835 0.1576 0.3213; 0.0714 0.1727 0.0783"}}, "run_times": ["one phase's search with PET-MAD, and its r²SCAN+rVV10 relaxations in our DFT code, 6 runs (96 atoms): 140 to 303 s each on 8 vCPUs (AMD EPYC, Intel Xeon).", "r²SCAN+rVV10 relaxations and responses to fields and strains, for 3 phases, in our DFT code (96 atoms): 2,809 s on 16 vCPUs (AMD EPYC).", "the phases relaxed again in r²SCAN, in our DFT code, with steps from PET-MAD (96 atoms): 131 s on 8 vCPUs (AMD EPYC).", "r²SCAN relaxations and responses to fields and strains, for 3 phases, in our DFT code (96 atoms): 1,365 s on 16 vCPUs (AMD EPYC).", "the phases relaxed again in PBEsol, in our DFT code, with steps from PET-MAD (96 atoms): 126 s on 8 vCPUs (AMD EPYC).", "PBEsol relaxations and responses to fields and strains, for 3 phases, in our DFT code (96 atoms): 1,124 s on 16 vCPUs (AMD EPYC).", "the phases relaxed again in LDA, in our DFT code, with steps from PET-MAD (96 atoms): 126 s on 8 vCPUs (AMD EPYC).", "LDA relaxations and responses to fields and strains, for 3 phases, in our DFT code (96 atoms): 814 s on 16 vCPUs (AMD EPYC).", "HSE06 relaxations and responses to fields and strains, for 3 phases, in our DFT code (96 atoms): 399 s on one H200."]}